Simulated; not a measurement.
{"formula": "La5BiSb4", "space_group": "Immm", "property": "plasma frequency and Fermi velocity", "method": {"name": "r²SCAN+rVV10", "program": "The DFT code and BoltzTraP2 26.3.1", "known_error": "In our tests on 28 metals, its plasma frequencies missed the measured ones by 13% in the median and were mostly too high, most of all in the magnets Fe and FeSn, at 1.7 and 2.6 times the measured."}, "notes": ["BoltzTraP2 interpolated the bands from 1855 irreducible k-points. The sums over the Fermi surface are at 300 K, without spin–orbit coupling. The plasma frequency is Drude's, unscreened. All electrons are taken to have one mean free path λ, which isn't calculated. Correlations that make electrons heavier are left out."], "caution": "Some of these results are doubtful; see the notes after them.", "structure": {"cell": {"a": 4.631, "b": 6.549, "c": 23.159}, "sites": [["La", "2a", 0, 0, 0], ["La", "4i", 0, 0, 0.1997], ["La", "4i", 0, 0, 0.3982], ["Bi", "2d", 0.5, 0, 0.5], ["Sb", "4j", 0.5, 0, 0.1], ["Sb", "4j", 0.5, 0, 0.2993]], "relaxed_in": "r²SCAN+rVV10", "starting_structure": "a calculated one from the Alexandria database"}, "values": {"plasma_frequency_eV": 1.0, "rms_fermi_velocity_1e5_m_per_s": 4.21, "resistivity_times_mean_free_path_1e-16_ohm_m2": 217, "lowest_plasma_frequency_eV": 0.99, "highest_plasma_frequency_eV": 1.0, "resistivity_times_mean_free_path_along_best_axis_1e-16_ohm_m2": 214, "resistivity_times_mean_free_path_along_worst_axis_1e-16_ohm_m2": 222}, "ground_state": {"method": "r²SCAN+rVV10", "program": "dft", "energy_above_hull_meV_per_atom": 1, "magnetic_order": "none"}, "notes_on_the_results": {"notes": ["The plasma frequency is 1.00 eV along b, 1.00 along a and 0.99 along c, with a root mean square of 1.00. On their own k-mesh, these sums have 0.075 states per eV and atom at the Fermi level.", "The resistivity times λ is 214 × 10⁻¹⁶ Ω m² along b, 216 along a and 222 along c, with a harmonic mean of 217.", "In this method it has few carriers, whose number rests on a slight overlap of the bands, so these figures are only rough.", "The remaining notes are on the crystal's structure and ground state.", "Spin–orbit coupling takes the ground state's density of states at the Fermi level from 0.08 to 0.11 per eV per atom."]}, "run_times": {"this_property": ["r²SCAN+rVV10 single point with band energies, 9 runs (10 atoms, 120 k-points): from 12 s (bands at 48 k-points) to 94 s (bands at 1,855 k-points) on 16 vCPUs (AMD EPYC), summing to 5.0 min.", "BoltzTraP2, band interpolation and Boltzmann transport, 5 runs (10 atoms, 6 bands): from 3 s (48 irreducible k-points) to 17 s (1,855 irreducible k-points) on 4 vCPUs (AMD EPYC), summing to 31 s.", "Together these used 83 vCPU-minutes."]}}